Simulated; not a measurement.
{"material": "amorphous SiO₂/largely crystalline HfO₂ with an oxide layer of 75% Ca and 25% Na", "family": "dipole layers between amorphous silica and largely crystalline hafnia", "design": {"dopant": "Ca", "codopant": "Na", "share": 25}, "added_cations_1e14_per_cm2": {"Ca": 5.44, "Na": 1.81}, "method": "Learned potentials made this structure. NEP89 quenched the two films, and PET-MAD relaxed them, and then, with every mass set to 25 u, melted the middle of the stack at 5000 K, held it at 3200 K for 4.5 ps, cooled it to 1400 K in 9 ps and then to 100 K, and relaxed it. r²SCAN at 500 eV (PAW, Γ point, dipole correction) then relaxed it for up to 12 steps, towards 0.12 eV/Å. Atoms tagged 0 stayed where the potentials put them, and those tagged 2 moved as one body. The undoped stacks' and crystalline oxides' values were calculated beforehand in the DFT code, with the same PAW files. A threshold shift is the vacuum step of a blank, which is the same stack with a layer of HfO₂, less this stack's.", "check_against_measurements": "This method missed its check: for six elements, differences between mean shifts were 0.32 V off, where 0.25 was allowed and predicting no change gives 0.44. That supports a large change's direction, and not its size. The other quantities are unchecked. No measured shift was compared for Ca. No measured shift was compared for Na.", "limits": "There is no silicon channel, gate metal or fixed charge, and the layer was put at the interface by hand. The potentials have no explicit long-range electrostatics. PET-MAD's energies favour large dipoles more than r²SCAN's do, so it probably exaggerates differences between layers. The slab's free faces can set its gap. The melt's height is fixed by an assumed volume for each oxide, which the added thickness mostly repeats.", "note": "This is one small glass. Its step scatters from glass to glass by 0.6 to 1.2 V, depending on the layer, so only the mean of many is a prediction. A state's shares are as the DFT code divides it among the atoms, and another division would give other shares.", "zero_of_the_shifts": "The blank only adds HfO₂ to HfO₂, which should shift nothing, yet its vacuum step lies 0.26 ± 0.05 V from that of the stack with no layer, for an unknown cause. So the zero of these shifts is unsure by about that much, and those from the blank were mostly more negative than the measured ones.", "threshold_shift_of_all_cells_V": {"mean": -1.138, "standard_error": 0.086, "cells": 128, "mean_from_the_stack_with_no_layer": -0.874}, "r2SCAN": {"vacuum_step_hafnia_less_silica_eV": 0.136, "slab_gap_eV": 3.699, "highest_filled_state_shares": {"Si": 0.03, "O": 0.94, "Hf": 0.01, "Ca": 0.01, "Na": 0.0}, "lowest_empty_state_shares": {"Si": 0.24, "O": 0.69, "Hf": 0.0, "Ca": 0.01, "Na": 0.06}, "threshold_shift_V": -1.615, "largest_force_left_eV_per_angstrom": 0.846, "dopants": {"Ca": {"effective_coordination_number": 4.8, "oxygen_bond_angstrom": 2.354, "share_of_its_oxygens_on_Si": 0.5, "share_of_its_oxygens_on_Hf": 0.62}, "Na": {"effective_coordination_number": 4.99, "oxygen_bond_angstrom": 2.402, "share_of_its_oxygens_on_Si": 1.0, "share_of_its_oxygens_on_Hf": 0.09}}, "Si_O_Si_bridges": 41, "oxygens_on_one_Si": 14, "O_O_bonds": 0}, "structure_from_the_learned_potentials": {"cell_angstrom": [10.5, 10.5, 28.0], "elements": "Si O Si O O O O O O Si O O Si O O O Si O O O Si O O O Si O O O O O Si O Si Si Si Si Si Si O O O O O Si Si O O O Si O O Si O Si Si O O Si O Si O O O O Si O O O O O Si O O Hf O O O O O O O O Hf Hf O Hf O O Hf O O O O O O O O O Hf Hf Hf Hf Hf Hf Hf O Hf O O O O O Hf Hf Hf Hf O O O Hf O O O Hf O O O Hf O O O O O Hf Hf O O O O Hf O Hf O O Ca O O O Na Na Ca Ca Ca O O O Ca Ca O", "tags": "001010011000010001111111000001010000111000110110110101100110010001101110211221221112112121212112221212111221111211212211222211222212122112121221111111111111111", "positions_angstrom": [[4.132, 8.754, 5.74], [2.688, 8.373, 5.038], [9.772, 3.574, 11.757], [7.721, 10.191, 6.101], [7.598, 8.103, 12.487], [3.812, 10.216, 6.348], [1.936, 1.716, 5.858], [3.861, 2.84, 9.964], [2.492, 2.879, 13.594], [5.612, 3.394, 6.452], [0.353, 2.418, 7.948], [10.269, 0.332, 6.454], [8.254, 7.881, 8.275], [9.347, 3.039, 10.147], [8.756, 3.938, 7.71], [3.432, 5.638, 8.158], [9.342, 2.672, 8.541], [1.747, 1.228, 10.436], [1.107, 1.357, 15.399], [6.267, 1.781, 10.115], [2.082, 1.381, 14.066], [5.88, 4.474, 10.444], [6.288, 5.418, 12.922], [1.34, 6.487, 9.814], [0.407, 1.832, 6.41], [3.043, 1.366, 8.127], [9.001, 9.326, 8.258], [4.945, 4.82, 6.028], [0.233, 7.231, 5.359], [8.754, 4.723, 12.384], [9.237, 6.753, 5.798], [3.321, 7.739, 9.903], [8.638, 3.799, 6.083], [2.546, 6.866, 8.783], [3.883, 5.871, 6.603], [1.753, 7.31, 5.885], [7.301, 8.987, 13.876], [5.717, 0.225, 9.734], [4.185, 0.252, 10.352], [9.83, 2.774, 5.582], [2.514, 5.866, 5.708], [5.71, 3.415, 8.056], [7.81, 4.735, 14.906], [0.921, 0.1, 11.381], [7.04, 8.724, 5.882], [6.525, 9.656, 10.729], [1.38, 0.461, 12.91], [8.46, 1.379, 8.063], [5.449, 3.157, 9.644], [0.739, 4.23, 11.608], [4.424, 7.41, 6.628], [6.939, 8.072, 11.04], [5.634, 8.903, 5.078], [5.356, 5.523, 11.614], [7.425, 4.335, 13.346], [9.16, 6.843, 7.421], [8.917, 5.226, 5.37], [3.173, 1.349, 9.737], [5.671, 7.043, 11.0], [3.354, 1.25, 6.559], [6.888, 8.104, 7.403], [9.907, 0.086, 11.011], [7.098, 3.296, 5.786], [4.581, 2.198, 6.048], [8.854, 0.055, 7.214], [1.52, 9.112, 11.041], [7.688, 0.032, 13.549], [1.863, 7.658, 7.505], [7.873, 7.529, 9.797], [6.959, 2.849, 13.005], [1.97, 7.586, 10.995], [8.114, 7.74, 5.135], [9.295, 1.506, 22.908], [7.025, 1.662, 17.538], [8.778, 6.37, 17.054], [6.486, 1.504, 22.958], [9.296, 5.009, 22.905], [8.356, 8.41, 19.289], [1.556, 3.255, 21.146], [4.051, 8.505, 22.909], [5.895, 6.374, 17.184], [2.934, 1.51, 19.262], [1.916, 8.296, 17.646], [0.09, 10.253, 22.534], [5.496, 8.412, 19.058], [4.329, 3.061, 18.752], [4.046, 1.511, 22.904], [7.233, 5.341, 19.2], [7.923, 1.506, 21.435], [8.227, 10.493, 17.238], [4.087, 6.754, 20.949], [2.839, 10.219, 17.21], [9.302, 8.507, 22.908], [8.502, 3.203, 17.356], [2.839, 8.624, 19.328], [4.043, 5.009, 22.909], [6.485, 5.004, 22.959], [4.081, 3.262, 20.949], [7.292, 4.92, 17.022], [5.34, 6.755, 22.535], [4.111, 9.434, 15.523], [2.674, 5.006, 21.433], [9.829, 3.064, 18.828], [9.753, 6.784, 18.734], [5.474, 6.414, 19.158], [6.806, 3.256, 21.145], [0.093, 6.755, 22.53], [1.127, 6.51, 17.908], [5.683, 9.059, 14.286], [3.481, 0.566, 14.49], [0.28, 1.135, 18.628], [9.332, 3.254, 20.951], [2.064, 4.836, 12.985], [1.818, 1.627, 17.351], [7.923, 5.006, 21.434], [4.368, 10.075, 18.796], [9.335, 10.254, 20.951], [1.236, 5.006, 22.956], [3.038, 7.85, 16.031], [9.334, 10.217, 18.833], [1.236, 1.504, 22.962], [6.492, 8.507, 22.96], [6.809, 10.254, 21.143], [5.335, 3.256, 22.532], [6.916, 1.772, 15.632], [3.33, 2.914, 17.041], [6.811, 6.757, 21.148], [5.343, 10.254, 22.533], [1.559, 10.256, 21.146], [4.086, 10.252, 20.952], [0.048, 8.837, 17.973], [9.336, 6.757, 20.948], [5.945, 3.506, 17.628], [2.678, 8.507, 21.435], [2.672, 1.506, 21.435], [1.892, 6.86, 12.383], [3.91, 5.054, 19.022], [1.562, 6.757, 21.141], [9.993, 4.952, 19.298], [0.086, 3.254, 22.535], [5.491, 1.285, 18.871], [7.927, 8.506, 21.436], [1.242, 8.504, 22.958], [5.37, 9.944, 16.927], [9.516, 6.357, 14.793], [8.161, 8.232, 14.993], [9.671, 2.337, 12.746], [0.82, 3.367, 17.533], [1.716, 3.952, 9.607], [5.142, 8.194, 8.755], [8.139, 1.082, 11.589], [9.017, 1.499, 14.786], [7.152, 8.422, 17.072], [3.853, 5.162, 11.999], [5.762, 10.331, 8.249], [1.161, 5.335, 14.642], [5.696, 1.336, 13.972], [2.156, 4.934, 16.672], [8.269, 1.533, 19.349]]}, "structure_after_r2SCAN": {"cell_angstrom": [10.5, 10.5, 28.0], "elements": "Si O Si O O O O O O Si O O Si O O O Si O O O Si O O O Si O O O O O Si O Si Si Si Si Si Si O O O O O Si Si O O O Si O O Si O Si Si O O Si O Si O O O O Si O O O O O Si O O Hf O O O O O O O O Hf Hf O Hf O O Hf O O O O O O O O O Hf Hf Hf Hf Hf Hf Hf O Hf O O O O O Hf Hf Hf Hf O O O Hf O O O Hf O O O Hf O O O O O Hf Hf O O O O Hf O Hf O O Ca O O O Na Na Ca Ca Ca O O O Ca Ca O", "tags": "001010011000010001111111000001010000111000110110110101100110010001101110211221221112112121212112221212111221111211212211222211222212122112121221111111111111111", "positions_angstrom": [[4.132, 8.754, 5.74], [2.688, 8.373, 5.038], [10.09, 3.501, 11.675], [7.721, 10.191, 6.101], [8.04, 8.126, 12.223], [3.812, 10.216, 6.348], [1.936, 1.716, 5.858], [3.894, 2.834, 9.973], [2.986, 2.698, 13.331], [5.612, 3.394, 6.452], [0.353, 2.418, 7.948], [10.269, 0.332, 6.454], [8.254, 7.881, 8.275], [9.458, 2.996, 10.126], [8.756, 3.938, 7.71], [3.432, 5.638, 8.158], [9.342, 2.672, 8.541], [1.812, 1.107, 10.436], [1.898, 1.258, 15.342], [6.328, 1.83, 10.098], [2.671, 1.22, 13.907], [5.921, 4.54, 10.389], [6.761, 5.585, 12.735], [1.312, 6.458, 9.766], [0.407, 1.832, 6.41], [3.043, 1.366, 8.127], [9.001, 9.326, 8.258], [4.945, 4.82, 6.028], [0.233, 7.231, 5.359], [9.173, 4.748, 12.209], [9.237, 6.753, 5.798], [3.329, 7.655, 9.949], [8.638, 3.799, 6.083], [2.546, 6.866, 8.783], [3.883, 5.871, 6.603], [1.753, 7.31, 5.885], [7.735, 8.953, 13.614], [5.818, 0.273, 9.685], [4.282, 0.234, 10.291], [9.83, 2.774, 5.582], [2.514, 5.866, 5.708], [5.71, 3.415, 8.056], [8.362, 4.941, 14.672], [1.04, 0.017, 11.453], [7.04, 8.724, 5.882], [6.656, 9.662, 10.593], [1.674, 0.332, 12.949], [8.46, 1.379, 8.063], [5.481, 3.189, 9.653], [1.094, 4.029, 11.464], [4.424, 7.41, 6.628], [7.09, 8.111, 10.961], [5.634, 8.903, 5.078], [5.62, 5.618, 11.617], [7.851, 4.462, 13.193], [9.16, 6.843, 7.421], [8.917, 5.226, 5.37], [3.23, 1.322, 9.74], [5.767, 7.155, 11.008], [3.354, 1.25, 6.559], [6.888, 8.104, 7.403], [9.99, 0.032, 11.286], [7.098, 3.296, 5.786], [4.581, 2.198, 6.048], [8.854, 0.055, 7.214], [1.535, 9.003, 11.076], [7.714, 0.03, 13.362], [1.863, 7.658, 7.505], [7.932, 7.418, 9.744], [7.187, 3.042, 12.889], [1.938, 7.468, 11.006], [8.114, 7.74, 5.135], [10.621, 1.534, 22.611], [8.163, 1.806, 17.199], [9.577, 6.546, 16.745], [7.812, 1.531, 22.661], [10.622, 5.036, 22.608], [9.45, 8.472, 19.017], [2.882, 3.283, 20.849], [5.378, 8.532, 22.612], [6.625, 6.503, 16.694], [4.098, 1.553, 18.941], [2.863, 8.291, 17.495], [1.416, 10.281, 22.237], [6.639, 8.572, 18.602], [5.39, 3.144, 18.377], [5.372, 1.539, 22.607], [7.534, 5.314, 18.786], [9.25, 1.533, 21.138], [9.243, 10.527, 16.93], [5.413, 6.782, 20.652], [3.736, 10.191, 17.016], [10.628, 8.534, 22.611], [9.434, 3.404, 17.097], [4.095, 8.513, 19.013], [5.369, 5.036, 22.612], [7.811, 5.032, 22.662], [5.407, 3.29, 20.652], [8.058, 5.063, 16.76], [6.666, 6.783, 22.238], [4.832, 9.326, 15.217], [4.001, 5.034, 21.136], [10.768, 3.172, 18.551], [10.626, 6.849, 18.439], [6.098, 6.588, 18.645], [8.132, 3.283, 20.848], [1.419, 6.783, 22.233], [2.023, 6.506, 17.872], [6.238, 8.542, 14.097], [4.1, 0.4, 14.146], [1.311, 1.184, 18.41], [10.658, 3.282, 20.654], [2.418, 4.637, 12.888], [2.801, 1.654, 17.157], [9.249, 5.033, 21.137], [5.453, 10.177, 18.42], [10.661, 10.281, 20.654], [2.563, 5.034, 22.659], [3.769, 7.756, 15.835], [10.385, 10.275, 18.52], [2.562, 1.532, 22.665], [7.818, 8.534, 22.663], [8.136, 10.282, 20.846], [6.662, 3.283, 22.235], [8.136, 1.79, 15.303], [4.298, 2.92, 16.681], [8.137, 6.784, 20.851], [6.669, 10.281, 22.236], [2.886, 10.283, 20.849], [5.412, 10.28, 20.655], [1.014, 8.887, 17.594], [10.662, 6.784, 20.651], [6.812, 3.455, 16.974], [4.005, 8.534, 21.138], [3.998, 1.534, 21.138], [1.82, 6.676, 12.358], [4.628, 5.06, 18.71], [2.888, 6.785, 20.844], [10.132, 5.028, 19.027], [1.412, 3.282, 22.238], [6.6, 1.368, 18.478], [9.254, 8.533, 21.139], [2.569, 8.532, 22.661], [6.205, 10.075, 16.418], [10.21, 6.45, 14.433], [8.91, 8.503, 14.592], [9.935, 2.302, 12.682], [1.87, 3.465, 17.479], [1.77, 3.931, 9.367], [5.128, 8.292, 8.807], [8.2, 1.235, 11.579], [9.814, 0.71, 14.432], [8.04, 8.525, 16.744], [4.177, 5.283, 12.197], [5.824, 10.431, 8.182], [1.733, 5.154, 14.598], [6.238, 1.738, 14.372], [3.072, 5.02, 16.491], [9.374, 1.598, 19.027]]}, "run_times": ["melt and quench of 2 cells with the learned potential PET-MAD, 64 runs (159 atoms): 2,047 to 5,089 s each on 4 vCPUs (AMD EPYC, Intel Xeon).", "r²SCAN relaxation, 128 runs (159 atoms): 94 to 1,174 s each on 16 vCPUs (AMD EPYC, Intel Xeon).", "HSE06 single point, 4 runs (159 atoms): 416 to 817 s each on 16 vCPUs (AMD EPYC, Intel Xeon)."]}